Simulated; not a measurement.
{"formula": "Fe3Ni12Ge", "space_group": "P4/mmm", "property": "magnetic ground state among collinear orders", "method": {"name": "r²SCAN", "program": "dft", "known_error": "On metals of V to Ni other than oxides and halides in our tests, it told rightly whether a magnet has a net moment or is an antiferromagnet in 82 of 96, made strong magnets' net moments 14% too large on average, and gave moments to 13 of 22 that have no magnetic order."}, "notes": ["The moments are spins alone, and a site's is that within a sphere whose radius is about 0.4 of its atom's shortest bond.", "A label such as Fe1 counts that element's sites, in the structure's order.", "Moments that are too large can reverse the polarisation's sign, as they do in iron.", "r²SCAN puts the magnetic metals Cr, Fe and Co too low in energy beside many of their compounds, so one that has been made can seem unstable, most of all where that element is among its competing phases.", "In our tests r²SCAN made most magnetic metals' net moments too large, a few by over half. A weak moment can be several times too large, and even a large one may not be real."], "caution": "Some of these results are doubtful; see the notes after them.", "structure": {"cell": {"a": 3.521, "c": 14.084}, "sites": [["Fe", "1a", 0, 0, 0], ["Fe", "2g", 0, 0, 0.2488], ["Ni", "1c", 0.5, 0.5, 0], ["Ni", "1d", 0.5, 0.5, 0.5], ["Ni", "2h", 0.5, 0.5, 0.2493], ["Ni", "4i", 0, 0.5, 0.1244], ["Ni", "4i", 0, 0.5, 0.3727], ["Ge", "1b", 0, 0, 0.5]], "relaxed_in": "r²SCAN", "starting_structure": "a calculated one from the Alexandria database"}, "values": {"magnetic_order": "ferromagnetic", "kind_of_order_is_decided_in_this_method": false, "net_moment_μB_per_formula_unit": 16.92, "magnetisation_T": 1.13, "site_moments_μB": {"Fe1": 3.2, "Fe2": 3.21, "Ni1": 0.79, "Ni2": 0.36, "Ni3": 0.79, "Ni4": 0.81, "Ni5": 0.59}, "spin_polarisation_at_fermi_level_percent": -54, "list_of_orders": [{"order": "parallel spins", "energy_meV_per_magnetic_atom": 0}, {"order": "spins opposed in none of the Fe1–Fe2 pairs at 3.50 Å, none of the Fe1–Fe1 pairs at 3.52 Å and all of the Fe2–Fe2 pairs at 7.08 Å", "energy_meV_per_magnetic_atom": 3.0}, {"order": "spins opposed in none of the Fe1–Fe2 pairs at 3.50 Å, 1/4 of the Fe1–Fe1 pairs at 3.52 Å and none of the Fe2–Fe2 pairs at 7.08 Å", "energy_meV_per_magnetic_atom": 51}, {"order": "spins opposed in all of the Fe1–Fe2 pairs at 3.50 Å, none of the Fe1–Fe1 pairs at 3.52 Å and none of the Fe2–Fe2 pairs at 7.08 Å", "energy_meV_per_magnetic_atom": 59}]}, "ground_state": {"method": "r²SCAN", "program": "dft", "energy_above_hull_meV_per_atom": 8}, "notes_on_the_results": {"notes": ["By their coarse meshes of k-points, the list's energies can be several meV off.", "The polarisation is averaged over about 0.1 eV, and is negative since it favours the minority spin.", "The magnetic order is undecided, since the lowest states are too close to rank with confidence. One of them has opposed spins and no net moment, and the values are for another.", "This is the lowest state found from 16 collinear starts. The list's distances and energies, per magnetic atom, are from rougher runs with fewer k-points, on the structure relaxed from parallel spins. With the two compared states relaxed and with the full k-points, the best other state lies 3.2 meV per magnetic atom higher. The list leaves out further states, from +61 up. The atoms that count as magnetic here are all of the Fe and 11/12 of the Ni."]}}